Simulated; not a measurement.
{"formula": "ScRuIrGa", "space_group": "F-43m", "property": "optical response and colour of a metal", "method": {"name": "r²SCAN", "program": "dft", "known_error": "In our tests on 21 metals, its reflectance near 633 nm missed the measured one by 4 percentage points in the median, but by 19 to 28 in copper, TiN and AuAl₂, and in an earlier test by 38 in VN."}, "notes": ["The spectrum is that of independent particles, without local fields or spin–orbit coupling. The free electrons' damping isn't calculated, but taken as 0.1 eV. The transitions between bands are smeared by 0.1 eV, and their lifetimes, which would smooth peaks and dips, are left out.", "A reflectance is a flat surface's at normal incidence, and the colour is that of its mirror reflection in daylight. They and ε are means over polarisations. The film is free-standing and has that mean ε, and the sunlight is AM1.5G. The sphere is far smaller than the wavelength, and a value for a range is a mean over photon energy. The dip is the lowest clear local minimum from 390 to 750 nm, and its place is only rough.", "The lowest plasmon is taken as the first energy at which ε₁ rises through zero with an ε₂ under 2, or under 5 if that zero is sharp. The strongest peak of energy loss can lie far higher. Over 8 eV ε₁ often grazes zero, so the plasmon can be many eV wide, and another zero could have counted. Its energy hasn't been tested against measurement."], "values": {"unscreened_plasma_energy_of_free_electrons_eV": 4.82, "lowest_plasmon_eV": 15.03, "interband_onset_eV": null, "reflectance_percent": {"450 nm": 34, "550 nm": 50, "633 nm": 48, "650 nm": 46}, "permittivity_at_633_nm": {"ε1": 9.0, "ε2": 19}, "dip_in_reflectance": {"wavelength_nm": 460, "reflectance_percent": 34}, "interband_ε2": {"0.5 eV": 64, "0.75 eV": 29, "1 eV": 23, "1.25 eV": 11, "1.5 eV": 10, "2 eV": 19, "3 eV": 9.6, "5 eV": 16}, "colour_CIELAB": {"L*": 75, "a*": -5, "b*": 15, "C*": 16}, "sunlight_absorbed_by_an_opaque_piece_percent": 47, "daylight_through_a_10_nm_film_percent": 26, "absorption_of_a_small_sphere_in_water_um2_per_um3": {"400 to 700 nm": 13, "700 to 1350 nm": 8.5}, "mean_interband_ε2_from_800_to_2500_nm": 23}, "structure": {"cell": {"a": 6.203}, "sites": [["Sc", "4a", 0, 0, 0], ["Ru", "4c", 0.25, 0.25, 0.25], ["Ir", "4d", 0.75, 0.75, 0.75], ["Ga", "4b", 0.5, 0.5, 0.5]], "relaxed_in": "r²SCAN", "starting_structure": "a calculated one from the Alexandria database"}, "ground_state": {"method": "r²SCAN", "program": "dft", "energy_above_hull_meV_per_atom": 33, "magnetic_order": "none"}, "notes_on_the_results": {"notes": ["The mean ε₁ first rises through zero at 1.53 eV, but with an ε₂ of 10 that is too damped to count as a plasmon. The lowest zero that is sharp, or has little loss, is the plasmon at 15.03 eV.", "Up to 8 eV, the mean ε₂ of the transitions between bands has local peaks of 20 at 2.1 eV and 20 at 4.8 eV. It is already over 1 at 0.3 eV, the lowest energy that is looked at, so no onset is given. A clear window, in which it stays under 1 just above the plasmon, is looked for only where the plasmon lies under 5 eV.", "Between 0.5 and 5 eV, a small sphere of it in water absorbs with its most prominent peak at 2.53 eV, where its cross-section for each volume is 21 μm² per μm³ and ε is 1.6 + 11i. By 5 eV that cross-section has risen further, to 33. The sphere's plasmon needs ε₁ near −3.5 and a small ε₂."]}, "run_times": {"this_property": ["r²SCAN single point with independent-particle optics (4 atoms, 1,024 k-points, 63 bands, k·p interpolation between the k-points): 29 s on 4 vCPUs (Intel Xeon)."]}}